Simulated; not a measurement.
{"material": "GaAs₀.₅P₀.₅/Hg₀.₁₂₅Zn₀.₈₇₅S₀.₆₈₇₅Se₀.₃₁₂₅ on AlP₀.₈₇₅Sb₀.₁₂₅(110)", "family": "junctions between semiconductors of different families", "design": {"substrate": "AlP0.875Sb0.125", "face": "110", "first": "GaAs0.5P0.5", "second": "Hg0.125Zn0.875S0.6875Se0.3125"}, "junction": "GaAs₀.₅P₀.₅/Hg₀.₁₂₅Zn₀.₈₇₅S₀.₆₈₇₅Se₀.₃₁₂₅ on AlP₀.₈₇₅Sb₀.₁₂₅(110)", "substrate": "AlP0.875Sb0.125", "face": "110", "method": "VASP. Each layer is strained to the substrate's lattice and relaxed in r²SCAN+rVV10. Its band edges are HSE06's, plus the shift that spin–orbit coupling gives the valence edge in r²SCAN. A superlattice of the two, relaxed in r²SCAN, lines them up. An alloy's conduction edge is the centre of its lowest unfolded valley. Its valence edge comes from the centre of its cell's three top levels, split again by the standard three-band formula, with its parents' calculated splitting under this strain and the cell's own strength of spin–orbit coupling.", "check_against_measurements": {"summary": "Against 14 measured junctions between families, the barrier for holes missed by 0.38 eV on average and by up to 0.75. Ten have germanium or its tin alloy as one side, six of them from one laboratory, and all ten steps came out too large in size. Only two join a III–V to a II–VI, and both came out about 0.2 eV too small. The other two, with silicon and copper chloride, came out 0.6 eV too small, and silicon-rich layers were left out of these rules after that was seen. Ten were measured on (001), where the offset depends on the interface's make-up, and all were calculated on (110). Barriers for electrons missed by 0.34 on average, their changes were no better than predicting none, and the gaps weren't scored.", "properties": {"barrier for holes": {"bar": "missed, with values 0.38 eV off on average against a bar of 0.34, though its error in a change is 0.17 where predicting no change has 0.49", "least_change_taken_as_resolved": "0.65 eV"}}, "failed": {"barrier for electrons": "an error in a change of 0.34 eV, against a bar of 0.17 and 0.33 for predicting no change"}}, "limits": "The atoms are at rest and the interfaces abrupt. Each layer is taken as coherent and uniform, whether or not it could be grown so. This method's gaps are mostly too small, by up to about 0.3 eV in cubic III–V compounds, 0.5 in cubic II–VI ones and 0.9 in ZnO, so it can close a narrow gap that is really open. Real interfaces between families mix and dope each other, which is left out. Against the centre of the top levels in cells of 256 atoms, in r²SCAN without spin–orbit coupling, an alloy's valence edge was mostly within 0.04 eV, but up to 0.12 too low in alloys of very unlike anions, whose highest, partly localised level lay up to 0.18 above it. The small cell also mixes the valleys, so the conduction edge can lie 0.3 eV above the cell's lowest level, and is then uncertain by about 0.1.", "definition": "A barrier is the step in energy that a carrier meets in passing from the first layer into the second, as the mean of the superlattice's two interfaces. For electrons it is the second layer's conduction edge less the first's, and for holes the first layer's valence edge less the second's.", "barriers_eV": {"HSE06": {"electrons": -0.54, "holes": 0.87}, "HSE06 with spin–orbit coupling": {"electrons": -0.54, "holes": 0.891}}, "alignment_as_calculated": "of type II, with electrons in the second layer and holes in the first, whose edges lie 1.46 eV apart, though its smaller barrier is near enough to zero for the method's error to change the type", "first_layer": {"material": "GaAs0.5P0.5", "cell": "one special quasirandom structure of 32 atoms", "unstrained_a_by_Vegards_law_A": 5.543, "mean_strain_in_plane_percent": 0.14, "strain_along_growth_axis_percent": -0.11, "mean_tensile_stress_in_plane_GPa": 0.3, "mean_bond_lengths_A": {"Ga–As": 2.437, "Ga–P": 2.367}, "band_gap_eV": {"HSE06": 2.066, "HSE06 with spin–orbit coupling": 1.997}, "HSE06_valleys_above_conduction_edge_eV": {"Γ": [0.0], "L": [0.0, 0.0, 0.03, 0.03], "Δ": [0.03, 0.03, 0.02], "X": [0.05, 0.05, 0.05]}, "splitting_of_top_two_valence_bands_from_its_parents_under_this_strain_eV": 0.01, "small_cells_own_highest_level_above_the_valence_edge_eV": 0.013, "structure_before_relaxing": {"cell_A": [[7.85, 0.0, 0.0], [0.0, 11.102, 0.0], [0.0, 0.0, 7.832]], "symbols": ["Ga", "As", "Ga", "As", "Ga", "As", "Ga", "As", "Ga", "P", "Ga", "As", "Ga", "As", "Ga", "P", "Ga", "P", "Ga", "As", "Ga", "As", "Ga", "P", "Ga", "P", "Ga", "P", "Ga", "P", "Ga", "P"], "positions_A": [[0.0, 0.0, 0.979], [0.0, 1.388, 2.937], [1.963, 2.776, 2.937], [1.963, 4.163, 0.979], [0.0, 0.0, 4.895], [0.0, 1.388, 6.853], [1.963, 2.776, 6.853], [1.963, 4.163, 4.895], [0.0, 5.551, 0.979], [0.0, 6.939, 2.937], [1.963, 8.326, 2.937], [1.963, 9.714, 0.979], [0.0, 5.551, 4.895], [0.0, 6.939, 6.853], [1.963, 8.326, 6.853], [1.963, 9.714, 4.895], [3.925, 0.0, 0.979], [3.925, 1.388, 2.937], [5.888, 2.776, 2.937], [5.888, 4.163, 0.979], [3.925, 0.0, 4.895], [3.925, 1.388, 6.853], [5.888, 2.776, 6.853], [5.888, 4.163, 4.895], [3.925, 5.551, 0.979], [3.925, 6.939, 2.937], [5.888, 8.326, 2.937], [5.888, 9.714, 0.979], [3.925, 5.551, 4.895], [3.925, 6.939, 6.853], [5.888, 8.326, 6.853], [5.888, 9.714, 4.895]]}, "structure_after_relaxing": {"cell_A": [[7.85, 0.0, 0.0], [0.0, 11.102, 0.0], [0.0, 0.0, 7.83]], "symbols": ["Ga", "As", "Ga", "As", "Ga", "As", "Ga", "As", "Ga", "P", "Ga", "As", "Ga", "As", "Ga", "P", "Ga", "P", "Ga", "As", "Ga", "As", "Ga", "P", "Ga", "P", "Ga", "P", "Ga", "P", "Ga", "P"], "positions_A": [[-0.053, -0.051, 0.98], [-0.014, 1.366, 2.951], [2.015, 2.725, 2.939], [1.979, 4.188, 0.995], [-0.001, -0.099, 4.891], [-0.017, 1.365, 6.835], [1.964, 2.774, 6.85], [1.977, 4.189, 4.878], [-0.002, 5.6, 1.032], [-0.015, 6.965, 2.952], [1.964, 8.279, 2.986], [1.976, 9.692, 0.992], [-0.05, 5.552, 4.843], [-0.014, 6.963, 6.837], [2.013, 8.326, 6.8], [1.978, 9.691, 4.878], [3.975, -0.003, 1.03], [3.942, 1.363, 2.953], [5.838, 2.775, 2.987], [5.873, 4.187, 0.993], [3.928, -0.051, 4.844], [3.94, 1.364, 6.837], [5.885, 2.824, 6.798], [5.871, 4.19, 4.877], [3.928, 5.648, 0.98], [3.939, 6.964, 2.95], [5.884, 8.325, 2.939], [5.871, 9.69, 0.994], [3.974, 5.601, 4.891], [3.941, 6.965, 6.836], [5.839, 8.372, 6.85], [5.874, 9.691, 4.88]]}}, "second_layer": {"material": "Hg0.125Zn0.875S0.6875Se0.3125", "cell": "one special quasirandom structure of 32 atoms", "unstrained_a_by_Vegards_law_A": 5.524, "mean_strain_in_plane_percent": 0.49, "strain_along_growth_axis_percent": -0.45, "mean_tensile_stress_in_plane_GPa": 0.8, "mean_bond_lengths_A": {"Hg–S": 2.531, "Hg–Se": 2.606, "Zn–S": 2.35, "Zn–Se": 2.438}, "band_gap_eV": {"HSE06": 2.396, "HSE06 with spin–orbit coupling": 2.348}, "HSE06_valleys_above_conduction_edge_eV": {"Γ": [0.0], "L": [1.3, 1.36, 1.39, 1.37], "X": [1.63, 1.6, 1.56], "Δ": [1.74, 1.69, 1.65]}, "splitting_of_top_two_valence_bands_from_its_parents_under_this_strain_eV": 0.032, "small_cells_own_highest_level_above_the_valence_edge_eV": 0.029, "structure_before_relaxing": {"cell_A": [[7.85, 0.0, 0.0], [0.0, 11.102, 0.0], [0.0, 0.0, 7.789]], "symbols": ["Hg", "S", "Zn", "Se", "Zn", "S", "Zn", "S", "Zn", "Se", "Zn", "S", "Zn", "Se", "Zn", "S", "Zn", "S", "Zn", "S", "Zn", "S", "Zn", "S", "Zn", "Se", "Zn", "Se", "Zn", "S", "Hg", "S"], "positions_A": [[0.0, 0.0, 0.974], [0.0, 1.388, 2.921], [1.963, 2.776, 2.921], [1.963, 4.163, 0.974], [0.0, 0.0, 4.868], [0.0, 1.388, 6.816], [1.963, 2.776, 6.816], [1.963, 4.163, 4.868], [0.0, 5.551, 0.974], [0.0, 6.939, 2.921], [1.963, 8.326, 2.921], [1.963, 9.714, 0.974], [0.0, 5.551, 4.868], [0.0, 6.939, 6.816], [1.963, 8.326, 6.816], [1.963, 9.714, 4.868], [3.925, 0.0, 0.974], [3.925, 1.388, 2.921], [5.888, 2.776, 2.921], [5.888, 4.163, 0.974], [3.925, 0.0, 4.868], [3.925, 1.388, 6.816], [5.888, 2.776, 6.816], [5.888, 4.163, 4.868], [3.925, 5.551, 0.974], [3.925, 6.939, 2.921], [5.888, 8.326, 2.921], [5.888, 9.714, 0.974], [3.925, 5.551, 4.868], [3.925, 6.939, 6.816], [5.888, 8.326, 6.816], [5.888, 9.714, 4.868]]}, "structure_after_relaxing": {"cell_A": [[7.85, 0.0, 0.0], [0.0, 11.102, 0.0], [0.0, 0.0, 7.777]], "symbols": ["Hg", "S", "Zn", "Se", "Zn", "S", "Zn", "S", "Zn", "Se", "Zn", "S", "Zn", "Se", "Zn", "S", "Zn", "S", "Zn", "S", "Zn", "S", "Zn", "S", "Zn", "Se", "Zn", "Se", "Zn", "S", "Hg", "S"], "positions_A": [[0.104, 0.091, 0.966], [-0.007, 1.534, 3.052], [1.98, 2.743, 3.0], [1.967, 4.088, 0.98], [0.021, 0.035, 4.84], [-0.006, 1.507, 6.654], [1.979, 2.739, 6.723], [1.983, 4.124, 4.856], [-0.062, 5.451, 1.003], [0.008, 6.942, 2.94], [1.992, 8.404, 2.943], [2.115, 9.655, 0.959], [0.011, 5.395, 4.836], [0.132, 6.828, 6.792], [2.048, 8.355, 6.779], [1.971, 9.771, 4.873], [3.845, 0.135, 0.989], [3.906, 1.428, 2.942], [5.847, 2.792, 2.941], [5.866, 4.102, 0.966], [3.91, 0.041, 4.845], [3.916, 1.399, 6.782], [5.858, 2.763, 6.783], [5.859, 4.142, 4.872], [3.967, 5.502, 0.943], [3.93, 6.91, 2.95], [5.88, 8.357, 3.015], [5.767, 9.777, 1.07], [3.905, 5.449, 4.896], [3.795, 6.792, 6.785], [5.831, 8.283, 6.705], [5.888, 9.895, 4.752]]}}, "superlattice_before_relaxing": {"cell_A": [[7.85, 0.0, 0.0], [0.0, 11.102, 0.0], [0.0, 0.0, 31.214]], "symbols": ["Ga", "As", "Ga", "As", "Ga", "As", "Ga", "As", "Ga", "P", "Ga", "As", "Ga", "As", "Ga", "P", "Ga", "P", "Ga", "As", "Ga", "As", "Ga", "P", "Ga", "P", "Ga", "P", "Ga", "P", "Ga", "P", "Ga", "As", "Ga", "As", "Ga", "As", "Ga", "As", "Ga", "P", "Ga", "As", "Ga", "As", "Ga", "P", "Ga", "P", "Ga", "As", "Ga", "As", "Ga", "P", "Ga", "P", "Ga", "P", "Ga", "P", "Ga", "P", "Hg", "S", "Zn", "Se", "Zn", "S", "Zn", "S", "Zn", "Se", "Zn", "S", "Zn", "Se", "Zn", "S", "Zn", "S", "Zn", "S", "Zn", "S", "Zn", "S", "Zn", "Se", "Zn", "Se", "Zn", "S", "Hg", "S", "Hg", "S", "Zn", "Se", "Zn", "S", "Zn", "S", "Zn", "Se", "Zn", "S", "Zn", "Se", "Zn", "S", "Zn", "S", "Zn", "S", "Zn", "S", "Zn", "S", "Zn", "Se", "Zn", "Se", "Zn", "S", "Hg", "S"], "positions_A": [[7.798, 11.051, 0.98], [7.836, 1.366, 2.951], [2.015, 2.725, 2.939], [1.979, 4.188, 0.995], [7.849, 11.003, 4.891], [7.834, 1.365, 6.835], [1.964, 2.774, 6.85], [1.977, 4.189, 4.878], [7.849, 5.6, 1.032], [7.835, 6.965, 2.952], [1.964, 8.279, 2.986], [1.976, 9.692, 0.992], [7.8, 5.552, 4.843], [7.837, 6.963, 6.837], [2.013, 8.326, 6.8], [1.978, 9.691, 4.878], [3.975, 11.099, 1.03], [3.942, 1.363, 2.953], [5.838, 2.775, 2.987], [5.873, 4.187, 0.993], [3.928, 11.051, 4.844], [3.94, 1.364, 6.837], [5.885, 2.824, 6.798], [5.871, 4.19, 4.877], [3.928, 5.648, 0.98], [3.939, 6.964, 2.95], [5.884, 8.325, 2.939], [5.871, 9.69, 0.994], [3.974, 5.601, 4.891], [3.941, 6.965, 6.836], [5.839, 8.372, 6.85], [5.874, 9.691, 4.88], [7.798, 11.051, 8.81], [7.836, 1.366, 10.781], [2.015, 2.725, 10.769], [1.979, 4.188, 8.825], [7.849, 11.003, 12.721], [7.834, 1.365, 14.665], [1.964, 2.774, 14.68], [1.977, 4.189, 12.708], [7.849, 5.6, 8.862], [7.835, 6.965, 10.783], [1.964, 8.279, 10.816], [1.976, 9.692, 8.822], [7.8, 5.552, 12.673], [7.837, 6.963, 14.667], [2.013, 8.326, 14.63], [1.978, 9.691, 12.708], [3.975, 11.099, 8.86], [3.942, 1.363, 10.783], [5.838, 2.775, 10.817], [5.873, 4.187, 8.823], [3.928, 11.051, 12.674], [3.94, 1.364, 14.667], [5.885, 2.824, 14.628], [5.871, 4.19, 12.707], [3.928, 5.648, 8.81], [3.939, 6.964, 10.78], [5.884, 8.325, 10.769], [5.871, 9.69, 8.824], [3.974, 5.601, 12.721], [3.941, 6.965, 14.666], [5.839, 8.372, 14.68], [5.874, 9.691, 12.71], [0.104, 0.091, 16.626], [7.843, 1.534, 18.712], [1.98, 2.743, 18.66], [1.967, 4.088, 16.64], [0.021, 0.035, 20.5], [7.845, 1.507, 22.314], [1.979, 2.739, 22.383], [1.983, 4.124, 20.516], [7.788, 5.451, 16.663], [0.008, 6.942, 18.6], [1.992, 8.404, 18.603], [2.115, 9.655, 16.619], [0.011, 5.395, 20.496], [0.132, 6.828, 22.452], [2.048, 8.355, 22.439], [1.971, 9.771, 20.533], [3.845, 0.135, 16.649], [3.906, 1.428, 18.602], [5.847, 2.792, 18.601], [5.866, 4.102, 16.626], [3.91, 0.041, 20.505], [3.916, 1.399, 22.442], [5.858, 2.763, 22.443], [5.859, 4.142, 20.532], [3.967, 5.502, 16.603], [3.93, 6.91, 18.61], [5.88, 8.357, 18.675], [5.767, 9.777, 16.73], [3.905, 5.449, 20.556], [3.795, 6.792, 22.445], [5.831, 8.283, 22.365], [5.888, 9.895, 20.413], [0.104, 0.091, 24.403], [7.843, 1.534, 26.489], [1.98, 2.743, 26.437], [1.967, 4.088, 24.417], [0.021, 0.035, 28.278], [7.845, 1.507, 30.091], [1.979, 2.739, 30.16], [1.983, 4.124, 28.293], [7.788, 5.451, 24.44], [0.008, 6.942, 26.377], [1.992, 8.404, 26.38], [2.115, 9.655, 24.396], [0.011, 5.395, 28.274], [0.132, 6.828, 30.229], [2.048, 8.355, 30.216], [1.971, 9.771, 28.31], [3.845, 0.135, 24.426], [3.906, 1.428, 26.379], [5.847, 2.792, 26.378], [5.866, 4.102, 24.403], [3.91, 0.041, 28.282], [3.916, 1.399, 30.22], [5.858, 2.763, 30.22], [5.859, 4.142, 28.309], [3.967, 5.502, 24.38], [3.93, 6.91, 26.388], [5.88, 8.357, 26.452], [5.767, 9.777, 24.507], [3.905, 5.449, 28.333], [3.795, 6.792, 30.222], [5.831, 8.283, 30.142], [5.888, 9.895, 28.19]]}, "superlattice_after_relaxing": {"cell_A": [[7.85, 0.0, 0.0], [0.0, 11.102, 0.0], [0.0, 0.0, 31.214]], "symbols": ["Ga", "As", "Ga", "As", "Ga", "As", "Ga", "As", "Ga", "P", "Ga", "As", "Ga", "As", "Ga", "P", "Ga", "P", "Ga", "As", "Ga", "As", "Ga", "P", "Ga", "P", "Ga", "P", "Ga", "P", "Ga", "P", "Ga", "As", "Ga", "As", "Ga", "As", "Ga", "As", "Ga", "P", "Ga", "As", "Ga", "As", "Ga", "P", "Ga", "P", "Ga", "As", "Ga", "As", "Ga", "P", "Ga", "P", "Ga", "P", "Ga", "P", "Ga", "P", "Hg", "S", "Zn", "Se", "Zn", "S", "Zn", "S", "Zn", "Se", "Zn", "S", "Zn", "Se", "Zn", "S", "Zn", "S", "Zn", "S", "Zn", "S", "Zn", "S", "Zn", "Se", "Zn", "Se", "Zn", "S", "Hg", "S", "Hg", "S", "Zn", "Se", "Zn", "S", "Zn", "S", "Zn", "Se", "Zn", "S", "Zn", "Se", "Zn", "S", "Zn", "S", "Zn", "S", "Zn", "S", "Zn", "S", "Zn", "Se", "Zn", "Se", "Zn", "S", "Hg", "S"], "positions_A": [[7.849, 11.148, 0.992], [7.837, 1.481, 2.942], [2.005, 2.835, 2.968], [1.967, 4.159, 0.961], [7.839, 11.088, 4.861], [7.826, 1.463, 6.796], [1.954, 2.874, 6.837], [1.965, 4.307, 4.885], [7.854, 5.56, 1.085], [7.826, 7.053, 2.916], [1.955, 8.384, 2.95], [1.974, 9.739, 0.917], [7.783, 5.659, 4.829], [7.826, 7.056, 6.829], [2.004, 8.417, 6.798], [1.967, 9.771, 4.864], [3.916, 11.195, 1.043], [3.919, 1.474, 2.95], [5.824, 2.878, 2.978], [5.863, 4.191, 0.939], [3.917, 11.134, 4.828], [3.927, 1.459, 6.816], [5.873, 2.919, 6.791], [5.859, 4.289, 4.872], [3.899, 5.607, 1.03], [3.928, 7.054, 2.912], [5.875, 8.421, 2.975], [5.869, 9.904, 1.14], [3.966, 5.706, 4.871], [3.932, 7.058, 6.821], [5.829, 8.461, 6.864], [5.863, 9.775, 4.908], [7.79, 11.152, 8.768], [7.83, 1.451, 10.739], [2.01, 2.808, 10.755], [1.97, 4.275, 8.817], [7.845, 11.085, 12.672], [7.839, 1.561, 14.508], [2.01, 2.849, 14.577], [1.982, 4.311, 12.661], [7.841, 5.685, 8.847], [7.827, 7.062, 10.758], [1.954, 8.383, 10.823], [1.966, 9.792, 8.82], [7.799, 5.662, 12.653], [7.843, 6.991, 14.681], [2.025, 8.336, 14.647], [1.977, 9.774, 12.754], [3.966, 11.198, 8.844], [3.936, 1.449, 10.775], [5.832, 2.862, 10.829], [5.863, 4.273, 8.826], [3.924, 11.151, 12.68], [3.929, 1.408, 14.702], [5.833, 2.899, 14.614], [5.856, 4.303, 12.712], [3.918, 5.734, 8.786], [3.934, 7.077, 10.734], [5.882, 8.43, 10.745], [5.864, 9.796, 8.812], [3.965, 5.715, 12.657], [3.939, 6.969, 14.643], [5.834, 8.334, 14.558], [5.866, 9.78, 12.691], [0.076, 0.096, 16.534], [7.856, 1.43, 18.727], [1.988, 2.643, 18.639], [1.976, 4.126, 16.665], [0.036, -0.046, 20.529], [7.854, 1.403, 22.356], [1.989, 2.633, 22.395], [1.999, 4.011, 20.517], [7.782, 5.517, 16.579], [0.016, 6.846, 18.635], [1.992, 8.296, 18.643], [2.082, 9.571, 16.672], [0.026, 5.283, 20.51], [0.147, 6.726, 22.461], [2.068, 8.25, 22.442], [1.988, 9.688, 20.551], [3.866, 0.008, 16.673], [3.925, 1.332, 18.611], [5.87, 2.688, 18.593], [5.873, 4.104, 16.651], [3.922, -0.032, 20.526], [3.938, 1.31, 22.462], [5.879, 2.681, 22.452], [5.873, 4.04, 20.529], [3.992, 5.576, 16.522], [3.933, 6.819, 18.645], [5.887, 8.247, 18.655], [5.791, 9.606, 16.643], [3.918, 5.344, 20.58], [3.822, 6.698, 22.463], [5.859, 8.206, 22.336], [5.899, 9.812, 20.377], [0.097, -0.018, 24.459], [7.846, 1.439, 26.543], [1.989, 2.641, 26.454], [1.976, 3.987, 24.431], [0.006, -0.084, 28.31], [7.841, 1.315, 30.226], [1.961, 2.685, 30.259], [1.981, 4.005, 28.331], [7.799, 5.354, 24.457], [0.021, 6.835, 26.398], [2.009, 8.293, 26.36], [2.122, 9.558, 24.39], [0.009, 5.281, 28.295], [0.076, 6.809, 30.194], [2.022, 8.314, 30.169], [1.974, 9.69, 28.249], [3.863, 0.024, 24.428], [3.914, 1.326, 26.384], [5.848, 2.687, 26.373], [5.877, 4.009, 24.41], [3.923, -0.07, 28.277], [3.93, 1.313, 30.223], [5.885, 2.696, 30.24], [5.868, 4.024, 28.299], [3.977, 5.405, 24.402], [3.935, 6.788, 26.427], [5.883, 8.239, 26.491], [5.772, 9.651, 24.524], [3.916, 5.338, 28.396], [3.828, 6.798, 30.219], [5.825, 8.436, 30.434], [5.885, 9.77, 28.221]]}, "run_times": ["r²SCAN+rVV10 relaxation of a strained layer in VASP, 2 runs (32 atoms): 1,303 to 3,042 s each on 16 vCPUs (AMD EPYC).", "r²SCAN and HSE06 levels of a strained layer in VASP, 2 runs (32 atoms): 1,670 to 1,866 s each on 16 vCPUs (AMD EPYC).", "r²SCAN levels of a strained layer, without and with spin–orbit coupling, in VASP, 2 runs (32 atoms): 553 to 671 s each on 16 vCPUs (AMD EPYC).", "r²SCAN relaxation of the superlattice in VASP (128 atoms): 3,405 s on 60 vCPUs (AMD EPYC)."]}